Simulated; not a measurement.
{"formula": "Ni5Pd6Cu", "space_group": "Immm", "property": "magnetic ground state among collinear orders", "method": {"name": "r²SCAN", "program": "dft", "known_error": "On metals of V to Ni other than oxides and halides in our tests, it told rightly whether a magnet has a net moment or is an antiferromagnet in 82 of 96, made strong magnets' net moments 14% too large on average, and gave moments to 13 of 22 that have no magnetic order. Its competing phases and elements may have used any of our builds. Put on one zero, their energies agreed within 0.13 meV per atom in nine of ten, but about one magnetic run in fifty ended in another state."}, "notes": ["The moments are spins alone, and a site's is that within a sphere whose radius is about 0.4 of its atom's shortest bond.", "A label such as Ni1 counts that element's sites, in the structure's order.", "Moments that are too large can reverse the polarisation's sign, as they do in iron.", "In our tests r²SCAN made most magnetic metals' net moments too large, a few by over half. A weak moment can be several times too large, and even a large one may not be real."], "caution": "Some of these results are doubtful; see the notes after them.", "structure": {"cell": {"a": 3.826, "b": 7.076, "c": 11.498}, "sites": [["Ni", "2a", 0, 0, 0], ["Ni", "4i", 0, 0, 0.3311], ["Ni", "4j", 0.5, 0, 0.1661], ["Pd", "4h", 0, 0.2508, 0.5], ["Pd", "8l", 0, 0.25, 0.1672], ["Cu", "2d", 0.5, 0, 0.5]], "relaxed_in": "r²SCAN", "starting_structure": "a calculated one from the Alexandria database"}, "values": {"magnetic_order": "ferromagnetic", "kind_of_order_is_decided_in_this_method": true, "net_moment_μB_per_formula_unit": 6.22, "magnetisation_T": 0.47, "site_moments_μB": {"Ni1": 1.03, "Ni2": 0.96, "Ni3": 0.94, "Pd1": 0.3, "Pd2": 0.31}, "spin_polarisation_at_fermi_level_percent": -76, "list_of_orders": [{"order": "parallel spins", "energy_meV_per_magnetic_atom": 0}, {"order": "spins opposed in none of the Ni2–Ni3 pairs at 2.69 Å and half at 3.54 Å", "energy_meV_per_magnetic_atom": 29}, {"order": "spins opposed in 1/4 of the Ni2–Ni3 pairs at 2.69 Å and none at 3.54 Å", "energy_meV_per_magnetic_atom": 48}, {"order": "spins opposed in all of the Ni2–Ni3 pairs at 2.69 Å and all at 3.54 Å", "energy_meV_per_magnetic_atom": 51}]}, "ground_state": {"method": "r²SCAN", "program": "dft", "energy_above_hull_meV_per_atom": 51}, "notes_on_the_results": {"notes": ["By their coarse meshes of k-points, the list's energies can be several meV off.", "The polarisation is averaged over about 0.1 eV, and is negative since it favours the minority spin.", "This is the lowest state found from 24 collinear starts. The list's distances and energies, per Ni, are from rougher runs with fewer k-points, on the structure relaxed from parallel spins. With the two compared states relaxed and with the full k-points, the best other state lies 25 meV per Ni higher. The list leaves out further states, from +51 up."]}}